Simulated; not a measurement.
{"formula": "Ca2CuAu3Zn4", "space_group": "P-4m2", "property": "relaxed structure and formation energy", "method": {"name": "r²SCAN", "program": "our DFT code", "known_error": "On alloys and other crystals with few anions or none in our tests, it missed measured formation enthalpies by 0.05 eV per atom and volumes by 1.5% on average. Its competing phases and elements may have used any of our builds. Put on one zero, their energies agreed within 0.13 meV per atom in nine of ten, but about one magnetic run in fifty ended in another state."}, "notes": ["A learned potential took the relaxation's first steps, and DFT finished it. No distortion of lower symmetry was looked for, except any that an order of spins or orbitals brings, so the crystal may be unstable against one.", "The values with spin–orbit coupling rest on a further run, with no atom moved. All the others leave it out. In our tests on six compounds, our DFT code and VASP differed by 0.01 eV per atom on average in the coupling's effect on the formation energy.", "The hull is built from a list of measured and predicted phases of these elements, in the same method. Most of those were relaxed by a learned potential and then loosely by DFT, which in a few left the potential's cell as it was.", "In our tests the cohesive energies of 22 transition metals missed by 0.4 eV per atom on average, and a compound carries its elements' errors in proportion.", "The states at the Fermi level are averaged over about 0.1 eV.", "A label such as Au1 counts that element's sites, in the structure's order.", "The formation energy is relative to fcc Ca, fcc Cu, fcc Au and hcp Zn.", "Our list of phases has no other structure of this formula, so none was compared."], "values": {"formation_energy_eV_per_atom": -0.451, "energy_above_hull_meV_per_atom": 48, "cohesive_energy_eV_per_atom": 2.87, "band_gap_eV": 0.0, "states_at_fermi_level_per_eV_per_atom": 0.39, "unenhanced_sommerfeld_coefficient_mJ_per_K2_per_mol_of_atoms": 0.92, "density_g_per_cm3": 8.63, "volume_Å3_per_atom": 19.18, "magnetic_order": "none", "formation_energy_with_spin_orbit_eV_per_atom": -0.465, "band_gap_with_spin_orbit_eV": 0.0, "states_at_fermi_level_with_spin_orbit_per_eV_per_atom": 0.38, "dimensions_of_bonding": 3, "is_polar": false, "nearest_neighbours_Å": {"Au–Zn": 2.54, "Cu–Zn": 2.54, "Ca–Au": 3.16}, "neighbours": {"Ca": "6 Au (4 at 3.16 and 2 at 3.47 Å), 8 Zn (4 at 3.19 and 4 at 3.53 Å) and 2 Cu at 3.47 Å", "Cu": "4 Zn at 2.54 Å, 4 Au at 2.91 Å and 4 Ca at 3.47 Å [distorted cuboctahedron]", "Au1": "4 Zn at 2.54 Å, 4 Cu at 2.91 Å and 4 Ca at 3.47 Å [distorted cuboctahedron]", "Au2": "5 Zn (1 at 2.54 and 4 at 2.63 Å) and 4 Ca at 3.16 Å", "Zn1 and Zn2": "4 Au at 2.63 Å, 4 Zn at 2.91 Å and 4 Ca at 3.53 Å [distorted cuboctahedron]", "Zn3": "2 Cu at 2.54 Å, 3 Au at 2.54 Å and 4 Ca at 3.19 Å"}, "lowest_mixture_of_other_formulas": [{"formula": "Ca3Au5Zn6", "space_group": "Pmmn", "share_of_atoms": 0.467, "formation_energy_eV_per_atom": -0.55, "structure_is_from": "Alexandria"}, {"formula": "Ca3Au4Zn4", "space_group": "Immm", "share_of_atoms": 0.367, "formation_energy_eV_per_atom": -0.619, "structure_is_by_analogy": true}, {"formula": "Cu3Zn", "space_group": "Pm-3m", "share_of_atoms": 0.098, "formation_energy_eV_per_atom": -0.076, "structure_is_by_analogy": true}, {"formula": "Cu5Zn8", "space_group": "I-43m", "share_of_atoms": 0.068, "formation_energy_eV_per_atom": -0.126, "structure_is_from": "the Materials Project"}], "energy_above_that_mixture_meV_per_atom": 48}, "structure": {"cell": {"a": 4.116, "c": 11.321}, "sites": [["Ca", "2g", 0, 0.5, 0.2466], ["Cu", "1a", 0, 0, 0], ["Au", "1b", 0.5, 0.5, 0], ["Au", "2g", 0, 0.5, 0.6445], ["Zn", "1c", 0.5, 0.5, 0.5], ["Zn", "1d", 0, 0, 0.5], ["Zn", "2g", 0, 0.5, 0.8692]], "relaxed_in": "r²SCAN", "before_relaxation": {"source": "a calculated one from the Alexandria database", "space_group": "P-4m2", "cell": {"a": 4.356, "c": 10.698}, "sites": [["Ca", "2g", 0, 0.5, 0.2435], ["Cu", "1a", 0, 0, 0], ["Au", "1b", 0.5, 0.5, 0], ["Au", "2g", 0, 0.5, 0.6393], ["Zn", "1c", 0.5, 0.5, 0.5], ["Zn", "1d", 0, 0, 0.5], ["Zn", "2g", 0, 0.5, 0.8761]]}}, "notes_on_the_results": {"notes": ["No lower state came from starting with parallel spins."]}, "run_times": {"relaxation_and_ground_state": ["The learned potential PET-MAD, first guess at the structure, which DFT may not use (10 atoms): 11 s on 4 vCPUs (Intel Xeon).", "Our DFT code, r²SCAN single point, 5 runs (10 atoms): from 11 s (64 k-points, spin-polarised) to 23 s (432 k-points) on 4 vCPUs (AMD EPYC), summing to 85 s.", "Our DFT code, r²SCAN relaxation (10 atoms, 196 k-points, 5 steps): 24 s on 4 vCPUs (AMD EPYC).", "Our DFT code, r²SCAN relaxation (10 atoms, 432 k-points, 6 steps): 23 s on 16 vCPUs (Intel Xeon).", "Our DFT code, r²SCAN single point with band energies (10 atoms, 256 k-points, bands at 121 k-points): 14 s on 16 vCPUs (AMD EPYC).", "Our DFT code, r²SCAN single point with density of states (10 atoms, 147 k-points, 1,176-point k-mesh for the density of states): 12 s on 16 vCPUs (AMD EPYC).", "Our DFT code, r²SCAN+SOC single point with density of states (10 atoms, 147 k-points, 1,176-point k-mesh for the density of states): 40 s on 16 vCPUs (AMD EPYC).", "Together these used 32 vCPU-minutes."]}}